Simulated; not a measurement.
{"formula": "ScCoRhIn", "space_group": "F-43m", "property": "plasma frequency and Fermi velocity", "method": {"name": "r²SCAN", "program": "The DFT code and BoltzTraP2 26.3.1", "known_error": "In our tests on 28 metals, its plasma frequencies missed the measured ones by 13% in the median and were mostly too high, most of all in the magnets Fe and FeSn, at 1.7 and 2.6 times the measured."}, "notes": ["BoltzTraP2 interpolated the bands from 1352 irreducible k-points. The sums over the Fermi surface are at 300 K, without spin–orbit coupling, averaged over magnetic domains. The plasma frequency is Drude's, unscreened. All electrons are taken to have one mean free path λ, which isn't calculated. Correlations that make electrons heavier are left out.", "These are the figures of the magnetic order that is given, and can change much with that order.", "The remaining notes are on the crystal's structure and ground state.", "r²SCAN puts the magnetic metals Cr, Fe and Co too low in energy beside many of their compounds, so one that has been made can seem unstable, most of all where that element is among its competing phases.", "r²SCAN can give a metal moments that are too large, or that the real one lacks, and can choose the wrong order."], "caution": "The crystal's structure or ground state is in some doubt; see the notes after the results.", "values": {"plasma_frequency_eV": 2.81, "rms_fermi_velocity_1e5_m_per_s": 4.03, "resistivity_times_mean_free_path_1e-16_ohm_m2": 26.8}, "structure": {"cell": {"a": 6.341}, "sites": [["Sc", "4a", 0, 0, 0], ["Co", "4c", 0.25, 0.25, 0.25], ["Rh", "4d", 0.75, 0.75, 0.75], ["In", "4b", 0.5, 0.5, 0.5]], "relaxed_in": "r²SCAN", "starting_structure": "a calculated one from the Open Quantum Materials Database"}, "ground_state": {"method": "r²SCAN", "program": "dft", "energy_above_hull_meV_per_atom": 69, "magnetic_order": "antiferromagnetic"}, "notes_on_the_results": {"notes": ["On their own k-mesh, these sums have 0.30 states per eV and atom at the Fermi level.", "The remaining notes are on the crystal's structure and ground state.", "In its magnetic order, a distortion strains the crystal by up to 1.0%, which is averaged out in the structure that is given."]}, "run_times": {"this_property": ["r²SCAN single point with band energies, 13 runs (16 atoms, 392 k-points, spin-polarised): from 44 s (bands at 38 k-points) to 2.9 min (bands at 264 k-points) on 16 vCPUs (AMD EPYC), summing to 23 min.", "BoltzTraP2, band interpolation and Boltzmann transport, 5 runs (16 atoms, 20 bands): from 5 s (89 irreducible k-points) to 18 s (1,352 irreducible k-points) on 4 vCPUs (Intel Xeon), summing to 46 s.", "Together these used 6.2 vCPU-hours."]}}